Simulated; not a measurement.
{"formula": "Ho2CF2", "space_group": "P-3m1", "property": "electronic permittivity and Born charges", "method": {"name": "HSE06 perturbation theory, with the ions held, on the structure from r²SCAN", "program": "our DFT code", "known_error": "In our tests of HSE06 on 19 crystals without moments, the electronic permittivity was typically 2% from the measured one, and at worst 35% too low, but no tested crystal had 4f in the core."}, "notes": ["The indices and the reflectance, at normal incidence, hold well below the gap and above the vibrations, and the polarisability is by Clausius and Mossotti's relation. A single permittivity is a mean over directions, and the single index and the reflectance follow from the mean electronic permittivity. The principal indices are listed lowest first, and the birefringence is their spread.", "Tensors have x along a and y in the plane of a and b, and a Born tensor is that of the atom at its site's listed position, with a row for each direction of the field.", "The structure's stability wasn't tested in HSE06.", "The remaining notes are on the crystal's structure and ground state.", "Ho is calculated as trivalent, with its 4f electrons held in the core, so their moment and levels are left out. Its PAW file is pslibrary's, regenerated with an added f projector that was set by agreement with VASP.", "The gap in r²SCAN is typically 20 to 30% too narrow, by our tests."], "caution": "Some of these results are doubtful; see the notes after them.", "structure": {"cell": {"a": 3.633, "c": 6.25}, "sites": [["Ho", "2d", "1/3", "2/3", 0.2144], ["C", "1a", 0, 0, 0], ["F", "2d", "1/3", "2/3", 0.6125]], "relaxed_in": "r²SCAN", "starting_structure": "a calculated one from the Materials Project"}, "values": {"electronic_permittivity": 5.66, "refractive_index": 2.38, "principal_refractive_indices": [1.997, 2.548, 2.548], "birefringence": 0.551, "reflectance_below_the_gap": 0.166, "electronic_polarisability_Å3_per_formula_unit": 10.4, "electronic_permittivity_tensor": [[6.49, 0, 0], [0, 6.49, 0], [0, 0, 3.99]], "born_charges_e": [{"site": "Ho", "mean": 3.62, "tensor": [[3.92, 0, 0], [0, 3.92, 0], [0, 0, 3.01]]}, {"site": "C", "mean": -3.7, "tensor": [[-4.6, 0, 0], [0, -4.6, 0], [0, 0, -1.91]]}, {"site": "F", "mean": -1.77, "tensor": [[-1.62, 0, 0], [0, -1.62, 0], [0, 0, -2.06]]}]}, "ground_state": {"method": "r²SCAN", "program": "our DFT code", "energy_above_hull_meV_per_atom": 0, "magnetic_order_without_4f_moments": "none"}, "notes_on_the_results": {"notes": ["Where the gap without exact exchange is narrow or closed, as it is here, HSE06's electronic permittivity can be far off."]}, "run_times": {"this_property": ["Our DFT code, HSE06 single point (5 atoms, 75 k-points): 8 s on 16 vCPUs (AMD EPYC).", "Our DFT code, HSE06 DFPT permittivity and Born charges with their ground state (5 atoms, 75 k-points, 600-point k-mesh for the field's response in a reduced basis, 864-point k-mesh for the sum of the electric susceptibility, 32-point k-mesh for the exact exchange in that response): 4.2 min on 16 vCPUs (AMD EPYC).", "Together these used 70 vCPU-minutes."]}}